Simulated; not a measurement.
{"formula": "Ba7EuIr2O12", "space_group": "R32", "property": "Bader charges", "method": {"name": "r²SCAN, with Bader's analysis of the density", "program": "our DFT code", "known_error": "In our tests on over 100 crystals, our DFT code's and VASP's mean charges of an element differed by 0.01 e in the median, and by about 0.3 e at most, in perchlorates, where our DFT code's match a calculation with all the electrons."}, "notes": ["Sites are numbered by element in the order of the structure's list, and are given only where an element's atoms differ by 0.05 e or more.", "A range is over the atoms of one site, which the magnetic order or its distortion makes unlike.", "A Bader charge is not an oxidation state: in a salt it's usually smaller, and in an alloy it also counts how the atoms share the space.", "Our own script averages the atoms' charges, and gives any maximum of the density on a bond between two like atoms of a non-metal or metalloid to those atoms.", "The values leave out spin–orbit coupling.", "The remaining notes are on the crystal's structure and ground state.", "r²SCAN puts Eu's filled 4f levels too high, which narrows the gap of a compound of divalent Eu or closes it, and its volume can be 5% too small. It also binds trivalent Eu too weakly, by about 0.6 eV for each Eu atom beyond its usual error, in our test against measurement.", "The ground state's band edges weren't searched for again with spin–orbit coupling, so its gap with that may be too wide. The ground state's two gaps alone don't show whether spin–orbit coupling has inverted the bands.", "Beside the open 4f shell of trivalent Ce, Eu or Yb, the gap in r²SCAN usually opens at the 4f levels, and was 4 to 8 times too narrow in our tests on five oxides.", "The magnetic orders were compared without spin–orbit coupling, which is strong on Ir, and can change which is lowest.", "r²SCAN can choose the wrong magnetic order, or give one to a crystal that really has none."], "caution": "The crystal's structure or ground state is in some doubt; see the notes after the results.", "values": {"mean_charges_e": {"Ba": 1.52, "Eu": 1.79, "Ir": 1.46, "O": -1.28}, "charges_of_unlike_sites_e": {"Ba1": 1.45, "Ba2": 1.53, "Ba3": 1.54, "Ir": {"from": 1.33, "to": 1.6}}, "mean_basin_volumes_Å3": {"Ba": 23.5, "Eu": 16.9, "Ir": 12.6, "O": 13.9}}, "structure": {"cell": {"a": 10.293, "c": 12.206}, "sites": [["Ba", "3a", 0, 0, 0], ["Ba", "9d", 0.3649, 0, 0], ["Ba", "9e", 0.6333, 0, 0.5], ["Eu", "3b", 0, 0, 0.5], ["Ir", "6c", 0, 0, 0.2598], ["O", "18f", 0.0207, 0.1737, 0.1602], ["O", "18f", 0.0201, 0.8473, 0.6384]], "relaxed_in": "r²SCAN", "starting_structure": "a guess, made by putting other elements into another crystal's structure, and relaxing or resizing it with learned potentials"}, "ground_state": {"method": "r²SCAN", "program": "our DFT code", "energy_above_hull_meV_per_atom": 8, "magnetic_order": "antiferromagnetic"}, "notes_on_the_results": {"notes": ["The remaining notes are on the crystal's structure and ground state.", "Its Eu has a moment of about 6 μB, which marks it as trivalent, or nearly so. The real trivalent ion has no moment in its ground state, since its orbital moment, which is left out here, cancels its spin. r²SCAN also puts its one empty majority-spin 4f level at or just above the Fermi level, which closes any real gap or makes it far too narrow.", "In its magnetic order, a distortion shifts atoms by up to 0.06 Å, which is averaged out in the structure that is given."]}, "run_times": {"this_property": ["Our DFT code, r²SCAN single point with Bader charges (88 atoms, 64 k-points, spin-polarised): 85 min on 32 vCPUs (Intel Xeon)."]}}